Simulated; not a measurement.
{"material": "amorphous SiO₂/largely crystalline HfO₂ with an oxide layer of 75% Sr and 25% In", "family": "dipole layers between amorphous silica and largely crystalline hafnia", "design": {"dopant": "Sr", "codopant": "In", "share": 25}, "added_cations_1e14_per_cm2": {"In": 1.81, "Sr": 5.44}, "method": "Learned potentials made this structure. NEP89 quenched the two films, and PET-MAD relaxed them, and then, with every mass set to 25 u, melted the middle of the stack at 5000 K, held it at 3200 K for 4.5 ps, cooled it to 1400 K in 9 ps and then to 100 K, and relaxed it. r²SCAN at 500 eV (PAW, Γ point, dipole correction) then relaxed it for up to 12 steps, towards 0.12 eV/Å. Atoms tagged 0 stayed where the potentials put them, and those tagged 2 moved as one body. The undoped stacks' and crystalline oxides' values were calculated beforehand in the DFT code, with the same PAW files. A threshold shift is the vacuum step of a blank, which is the same stack with a layer of HfO₂, less this stack's.", "check_against_measurements": "This method missed its check: for six elements, differences between mean shifts were 0.32 V off, where 0.25 was allowed and predicting no change gives 0.44. That supports a large change's direction, and not its size. The other quantities are unchecked. No measured shift was compared for In. Measured with Sr alone, in other stacks: the most negative of five caps of unknown dose (Kirsch et al., Applied Physics Letters, 2008), whose shifts were 0.25 to 0.6 V in size (Sivasubramani et al., VLSI Symposium 2007).", "limits": "There is no silicon channel, gate metal or fixed charge, and the layer was put at the interface by hand. The potentials have no explicit long-range electrostatics. PET-MAD's energies favour large dipoles more than r²SCAN's do, so it probably exaggerates differences between layers. The slab's free faces can set its gap. The melt's height is fixed by an assumed volume for each oxide, which the added thickness mostly repeats.", "note": "This is one small glass. Its step scatters from glass to glass by 0.6 to 1.2 V, depending on the layer, so only the mean of many is a prediction. A state's shares are as the DFT code divides it among the atoms, and another division would give other shares.", "zero_of_the_shifts": "The blank only adds HfO₂ to HfO₂, which should shift nothing, yet its vacuum step lies 0.26 ± 0.05 V from that of the stack with no layer, for an unknown cause. So the zero of these shifts is unsure by about that much, and those from the blank were mostly more negative than the measured ones.", "threshold_shift_of_all_cells_V": {"mean": -1.067, "standard_error": 0.08, "cells": 127, "mean_from_the_stack_with_no_layer": -0.805}, "r2SCAN": {"vacuum_step_hafnia_less_silica_eV": 0.171, "slab_gap_eV": 3.607, "highest_filled_state_shares": {"Si": 0.0, "O": 0.95, "Hf": 0.04, "Sr": 0.0, "In": 0.0}, "lowest_empty_state_shares": {"Si": 0.14, "O": 0.61, "Hf": 0.01, "Sr": 0.1, "In": 0.13}, "threshold_shift_V": -1.644, "largest_force_left_eV_per_angstrom": 0.085, "dopants": {"In": {"effective_coordination_number": 4.09, "oxygen_bond_angstrom": 2.096, "share_of_its_oxygens_on_Si": 0.38, "share_of_its_oxygens_on_Hf": 0.38}, "Sr": {"effective_coordination_number": 4.88, "oxygen_bond_angstrom": 2.531, "share_of_its_oxygens_on_Si": 0.52, "share_of_its_oxygens_on_Hf": 0.48}}, "Si_O_Si_bridges": 43, "oxygens_on_one_Si": 10, "O_O_bonds": 0}, "structure_from_the_learned_potentials": {"cell_angstrom": [10.5, 10.5, 29.0], "elements": "Si Si O O O O O Si O O Si O O O Si O O O Si O O Si Si O O O O Si O O O O Si O Si O Si O Si O O O O O Si O Si Si Si O O Si Si O O O O O O Si O O O O O Si O Si Si O Si O O O O Hf O Hf Hf Hf O O O O O O Hf Hf Hf O O O Hf Hf Hf O O O O O Hf O O O O Hf Hf O O Hf O Hf O O O Hf Hf O O O Hf Hf O O Hf O Hf Hf O Hf O Hf O O O O O O O O O O O O Sr O Sr O O In O In Sr Sr O Sr O O O O Sr", "tags": "00011101010000001100100100011011000111101101111110000000010110110001011022212212211211211212211211212222111122221212121212111122212211111111222211111111111111111", "positions_angstrom": [[7.484, 8.54, 6.158], [7.099, 0.85, 6.147], [1.597, 6.34, 5.816], [5.673, 0.471, 11.913], [5.591, 4.385, 12.176], [8.236, 0.108, 11.564], [4.735, 9.194, 8.825], [1.247, 8.133, 11.153], [6.748, 2.186, 5.28], [10.234, 1.614, 11.175], [2.865, 2.581, 6.283], [6.34, 3.605, 7.391], [8.898, 7.745, 6.205], [1.711, 3.65, 5.846], [1.023, 4.974, 6.458], [5.766, 0.5, 7.047], [3.865, 2.319, 12.548], [8.207, 4.68, 11.988], [5.43, 6.338, 5.922], [4.28, 2.982, 5.643], [7.08, 2.493, 10.947], [6.027, 9.98, 8.297], [9.657, 0.68, 7.977], [10.282, 4.382, 10.018], [5.428, 6.012, 7.537], [2.886, 7.628, 7.773], [1.308, 4.886, 8.06], [4.056, 3.843, 11.931], [7.97, 9.11, 16.329], [9.919, 5.189, 6.266], [6.677, 0.322, 9.492], [0.85, 6.636, 10.476], [6.574, 5.019, 8.174], [10.076, 2.051, 8.771], [5.82, 3.424, 5.85], [1.736, 2.753, 10.138], [6.911, 0.891, 10.982], [3.319, 10.223, 12.689], [7.491, 7.721, 15.587], [6.456, 7.503, 5.492], [3.725, 1.102, 10.218], [3.507, 9.022, 16.307], [7.07, 8.876, 7.706], [3.626, 6.401, 15.468], [6.95, 4.121, 11.231], [6.608, 4.802, 9.762], [4.359, 7.628, 16.256], [4.074, 0.823, 11.841], [9.688, 0.065, 10.836], [3.097, 2.569, 7.883], [2.08, 8.963, 5.687], [1.762, 10.338, 6.517], [2.645, 7.499, 6.168], [8.332, 1.097, 7.167], [2.472, 10.2, 7.961], [7.482, 9.965, 5.347], [10.321, 6.966, 8.216], [2.484, 8.635, 10.18], [4.007, 6.961, 5.479], [0.449, 5.728, 9.189], [1.516, 7.655, 12.669], [2.395, 1.121, 5.762], [9.502, 10.2, 9.246], [4.008, 3.698, 10.273], [0.201, 0.15, 6.847], [9.241, 6.435, 7.095], [7.943, 5.784, 7.787], [0.162, 2.747, 10.041], [3.154, 8.936, 8.695], [3.043, 4.836, 12.687], [3.197, 2.497, 9.519], [5.884, 4.93, 5.194], [5.646, 4.196, 21.789], [5.648, 7.696, 21.783], [8.174, 0.703, 21.984], [0.221, 7.734, 19.643], [8.171, 7.701, 21.98], [4.39, 0.696, 23.367], [5.428, 0.694, 19.635], [9.639, 4.199, 23.378], [2.92, 7.693, 21.974], [6.828, 5.952, 20.149], [4.113, 4.299, 18.064], [0.399, 0.709, 21.785], [7.802, 2.832, 16.239], [1.567, 5.898, 20.148], [4.391, 4.194, 23.372], [8.02, 2.464, 18.319], [2.803, 9.548, 18.323], [5.68, 2.448, 23.746], [1.557, 0.68, 17.999], [0.395, 4.196, 21.796], [9.64, 7.699, 23.367], [8.118, 6.039, 18.491], [0.201, 4.199, 19.594], [3.24, 2.442, 23.801], [1.571, 9.516, 20.058], [9.522, 2.508, 19.749], [0.431, 9.451, 23.73], [4.41, 7.198, 17.838], [1.808, 9.447, 22.262], [0.397, 7.695, 21.785], [2.924, 0.699, 21.976], [3.241, 9.444, 23.788], [9.583, 5.928, 19.923], [0.186, 0.76, 19.561], [5.422, 4.188, 19.717], [6.778, 4.264, 18.224], [8.49, 5.954, 23.8], [9.643, 0.7, 23.37], [5.65, 0.706, 21.787], [1.804, 2.446, 22.275], [4.266, 5.963, 20.034], [5.679, 9.447, 23.734], [4.295, 2.469, 19.793], [7.056, 5.949, 22.272], [2.925, 2.441, 18.196], [8.171, 4.2, 21.992], [0.076, 5.987, 14.861], [3.241, 5.949, 23.798], [5.493, 7.665, 19.702], [7.058, 9.451, 22.27], [1.551, 2.471, 19.997], [6.821, 0.722, 18.186], [8.104, 9.464, 18.383], [6.8, 2.459, 20.099], [4.388, 7.694, 23.362], [1.803, 5.944, 22.274], [8.492, 9.45, 23.798], [2.862, 5.9, 18.592], [0.43, 5.951, 23.746], [7.056, 2.45, 22.277], [4.275, 9.307, 19.688], [6.792, 9.47, 20.128], [1.773, 7.66, 18.236], [4.054, 0.694, 18.091], [6.885, 7.734, 18.296], [1.584, 4.322, 18.026], [9.576, 9.521, 19.829], [9.31, 0.758, 17.916], [8.492, 2.449, 23.806], [5.679, 5.948, 23.739], [0.432, 2.446, 23.749], [2.92, 4.195, 21.989], [10.396, 4.947, 12.611], [7.782, 6.186, 16.291], [2.6, 0.41, 14.928], [0.45, 9.849, 14.87], [10.405, 3.236, 14.679], [10.382, 7.992, 14.475], [0.116, 9.316, 11.304], [9.188, 4.499, 15.763], [5.563, 3.961, 16.13], [1.992, 4.442, 15.28], [9.342, 4.337, 17.927], [9.202, 0.884, 15.39], [9.382, 7.682, 18.145], [8.281, 7.729, 14.179], [5.808, 7.778, 15.458], [3.231, 2.578, 16.196], [3.829, 7.158, 13.113]]}, "structure_after_r2SCAN": {"cell_angstrom": [10.5, 10.5, 29.0], "elements": "Si Si O O O O O Si O O Si O O O Si O O O Si O O Si Si O O O O Si O O O O Si O Si O Si O Si O O O O O Si O Si Si Si O O Si Si O O O O O O Si O O O O O Si O Si Si O Si O O O O Hf O Hf Hf Hf O O O O O O Hf Hf Hf O O O Hf Hf Hf O O O O O Hf O O O O Hf Hf O O Hf O Hf O O O Hf Hf O O O Hf Hf O O Hf O Hf Hf O Hf O Hf O O O O O O O O O O O O Sr O Sr O O In O In Sr Sr O Sr O O O O Sr", "tags": "00011101010000001100100100011011000111101101111110000000010110110001011022212212211211211212211211212222111122221212121212111122212211111111222211111111111111111", "positions_angstrom": [[7.484, 8.54, 6.158], [7.099, 0.85, 6.147], [1.597, 6.34, 5.816], [5.796, 0.858, 11.89], [5.762, 4.069, 12.132], [8.278, 0.115, 11.534], [4.735, 9.194, 8.825], [1.298, 8.166, 11.106], [6.748, 2.186, 5.28], [10.309, 1.569, 11.158], [2.865, 2.581, 6.283], [6.34, 3.605, 7.391], [8.898, 7.745, 6.205], [1.711, 3.65, 5.846], [1.023, 4.974, 6.458], [5.766, 0.5, 7.047], [3.733, 2.405, 12.402], [8.257, 4.781, 11.958], [5.43, 6.338, 5.922], [4.28, 2.982, 5.643], [7.442, 2.54, 10.704], [6.027, 9.98, 8.297], [9.657, 0.68, 7.977], [10.31, 4.397, 10.018], [5.428, 6.012, 7.537], [2.886, 7.628, 7.773], [1.308, 4.886, 8.06], [4.166, 3.911, 11.811], [8.566, 9.395, 15.727], [9.919, 5.189, 6.266], [6.688, 0.301, 9.492], [0.896, 6.684, 10.416], [6.574, 5.019, 8.174], [10.076, 2.051, 8.771], [5.82, 3.424, 5.85], [1.764, 2.773, 10.115], [7.042, 0.993, 10.903], [3.56, 10.222, 12.492], [8.011, 7.996, 15.047], [6.456, 7.503, 5.492], [3.817, 1.153, 10.106], [4.085, 9.426, 15.743], [7.07, 8.876, 7.706], [4.136, 6.777, 15.077], [7.096, 4.1, 11.165], [6.618, 4.844, 9.76], [4.924, 8.032, 15.75], [4.171, 0.951, 11.719], [9.727, 0.054, 10.807], [3.097, 2.569, 7.883], [2.08, 8.963, 5.687], [1.762, 10.338, 6.517], [2.645, 7.499, 6.168], [8.332, 1.097, 7.167], [2.472, 10.2, 7.961], [7.482, 9.965, 5.347], [10.321, 6.966, 8.216], [2.555, 8.652, 10.176], [4.007, 6.961, 5.479], [0.457, 5.726, 9.181], [1.641, 7.726, 12.591], [2.395, 1.121, 5.762], [9.5, 10.182, 9.222], [4.07, 3.761, 10.155], [0.201, 0.15, 6.847], [9.241, 6.435, 7.095], [7.943, 5.784, 7.787], [0.185, 2.747, 10.054], [3.154, 8.936, 8.695], [3.345, 5.101, 12.459], [3.223, 2.549, 9.492], [5.884, 4.93, 5.194], [6.333, 4.601, 21.229], [6.335, 8.102, 21.222], [8.86, 1.108, 21.423], [0.878, 8.118, 19.073], [8.857, 8.106, 21.42], [5.076, 1.101, 22.806], [6.095, 1.08, 19.088], [10.326, 4.604, 22.818], [3.606, 8.098, 21.413], [7.484, 6.355, 19.6], [4.764, 4.703, 17.523], [1.086, 1.114, 21.225], [8.35, 3.168, 15.748], [2.232, 6.297, 19.584], [5.078, 4.599, 22.812], [8.663, 2.819, 17.826], [3.484, 9.934, 17.821], [6.366, 2.853, 23.186], [2.222, 1.052, 17.425], [1.082, 4.602, 21.235], [10.326, 8.105, 22.807], [8.747, 6.427, 17.967], [0.863, 4.586, 19.069], [3.927, 2.847, 23.241], [2.239, 9.922, 19.502], [10.197, 2.867, 19.224], [1.118, 9.856, 23.169], [5.031, 7.695, 17.341], [2.494, 9.852, 21.702], [1.084, 8.1, 21.224], [3.61, 1.105, 21.416], [3.927, 9.849, 23.227], [10.241, 6.339, 19.369], [0.851, 1.139, 18.992], [6.074, 4.601, 19.167], [7.426, 4.653, 17.693], [9.176, 6.36, 23.24], [10.33, 1.106, 22.809], [6.337, 1.112, 21.227], [2.49, 2.852, 21.715], [4.92, 6.371, 19.471], [6.366, 9.853, 23.174], [4.976, 2.868, 19.252], [7.742, 6.354, 21.711], [3.587, 2.846, 17.696], [8.858, 4.605, 21.432], [0.562, 6.316, 14.796], [3.928, 6.354, 23.237], [6.15, 8.073, 19.168], [7.745, 9.856, 21.71], [2.224, 2.856, 19.437], [7.466, 1.084, 17.614], [8.759, 9.845, 17.812], [7.471, 2.838, 19.547], [5.075, 8.099, 22.801], [2.49, 6.349, 21.714], [9.179, 9.855, 23.238], [3.51, 6.3, 18.026], [1.116, 6.356, 23.186], [7.742, 2.856, 21.717], [4.946, 9.724, 19.191], [7.478, 9.873, 19.561], [2.419, 8.065, 17.683], [4.712, 1.084, 17.557], [7.539, 8.124, 17.758], [2.224, 4.707, 17.502], [10.238, 9.896, 19.242], [9.951, 1.143, 17.345], [9.178, 2.854, 23.245], [6.366, 6.353, 23.178], [1.118, 2.851, 23.188], [3.606, 4.601, 21.429], [10.414, 5.483, 12.493], [8.246, 6.496, 15.804], [2.959, 0.867, 14.69], [0.89, 10.197, 14.559], [10.847, 3.598, 14.136], [10.839, 8.312, 14.477], [0.167, 9.32, 11.237], [9.708, 4.782, 15.391], [6.169, 4.368, 15.553], [2.489, 4.791, 14.824], [9.962, 4.675, 17.464], [9.628, 1.272, 14.771], [10.05, 8.057, 17.533], [8.873, 7.873, 13.676], [6.344, 8.122, 14.901], [3.819, 2.981, 15.701], [4.02, 7.72, 12.791]]}, "run_times": ["melt and quench of 2 cells with the learned potential PET-MAD, 64 runs (161 atoms): 3,834 to 8,552 s each on 4 vCPUs (AMD EPYC).", "r²SCAN relaxation, 128 runs (161 atoms): 103 to 1,333 s each on 16 vCPUs (AMD EPYC, Intel Xeon).", "HSE06 single point, 4 runs (161 atoms): 414 to 574 s each on 16 vCPUs (AMD EPYC)."]}